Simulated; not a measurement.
{"material": "amorphous SiO₂/largely crystalline HfO₂ with an oxide layer of 75% In and 25% Ca", "family": "dipole layers between amorphous silica and largely crystalline hafnia", "design": {"dopant": "Ca", "codopant": "In", "share": 75}, "added_cations_1e14_per_cm2": {"Ca": 1.81, "In": 5.44}, "method": "Learned potentials made this structure. NEP89 quenched the two films, and PET-MAD relaxed them, and then, with every mass set to 25 u, melted the middle of the stack at 5000 K, held it at 3200 K for 4.5 ps, cooled it to 1400 K in 9 ps and then to 100 K, and relaxed it. r²SCAN at 500 eV (PAW, Γ point, dipole correction) then relaxed it for up to 12 steps, towards 0.12 eV/Å. Atoms tagged 0 stayed where the potentials put them, and those tagged 2 moved as one body. The undoped stacks' and crystalline oxides' values were calculated beforehand in the DFT code, with the same PAW files. A threshold shift is the vacuum step of a blank, which is the same stack with a layer of HfO₂, less this stack's.", "check_against_measurements": "This method missed its check: for six elements, differences between mean shifts were 0.32 V off, where 0.25 was allowed and predicting no change gives 0.44. That supports a large change's direction, and not its size. The other quantities are unchecked. No measured shift was compared for Ca. No measured shift was compared for In.", "limits": "There is no silicon channel, gate metal or fixed charge, and the layer was put at the interface by hand. The potentials have no explicit long-range electrostatics. PET-MAD's energies favour large dipoles more than r²SCAN's do, so it probably exaggerates differences between layers. The slab's free faces can set its gap. The melt's height is fixed by an assumed volume for each oxide, which the added thickness mostly repeats.", "note": "This is one small glass. Its step scatters from glass to glass by 0.6 to 1.2 V, depending on the layer, so only the mean of many is a prediction. A state's shares are as the DFT code divides it among the atoms, and another division would give other shares.", "zero_of_the_shifts": "The blank only adds HfO₂ to HfO₂, which should shift nothing, yet its vacuum step lies 0.26 ± 0.05 V from that of the stack with no layer, for an unknown cause. So the zero of these shifts is unsure by about that much, and those from the blank were mostly more negative than the measured ones.", "threshold_shift_of_all_cells_V": {"mean": -0.485, "standard_error": 0.079, "cells": 127, "mean_from_the_stack_with_no_layer": -0.219}, "r2SCAN": {"vacuum_step_hafnia_less_silica_eV": -1.629, "slab_gap_eV": 2.966, "highest_filled_state_shares": {"Si": 0.0, "O": 0.94, "Hf": 0.06, "Ca": 0.0, "In": 0.0}, "lowest_empty_state_shares": {"Si": 0.06, "O": 0.55, "Hf": 0.03, "Ca": 0.01, "In": 0.35}, "threshold_shift_V": -0.773, "largest_force_left_eV_per_angstrom": 0.339, "dopants": {"Ca": {"effective_coordination_number": 5.18, "oxygen_bond_angstrom": 2.344, "share_of_its_oxygens_on_Si": 0.82, "share_of_its_oxygens_on_Hf": 0.36}, "In": {"effective_coordination_number": 4.54, "oxygen_bond_angstrom": 2.123, "share_of_its_oxygens_on_Si": 0.74, "share_of_its_oxygens_on_Hf": 0.41}}, "Si_O_Si_bridges": 37, "oxygens_on_one_Si": 23, "O_O_bonds": 0}, "structure_from_the_learned_potentials": {"cell_angstrom": [10.5, 10.5, 29.0], "elements": "Si O O O O O Si Si Si O O Si O O O O Si O Si O O Si Si O O O Si O O Si O O Si Si O Si O Si O O Si Si Si O O O O O Si O O O O O O O O O Si O O O Si O Si O Si O O O Si O Hf Hf Hf O O O O O O O O O O O O Hf Hf Hf O O Hf Hf Hf O Hf Hf O Hf Hf O O O O O Hf O O O Hf Hf O Hf O O O Hf O Hf O O O O O O O O Hf O O O O O O Hf Hf Hf O Hf O O O O O O Ca Ca In In In In In O O O O O O In O O O", "tags": "1110001011101001010110000001010001111000110010010101001010110110100101012222112221122111111211222121212111221111211122122111122222122121222111221111111111111111111", "positions_angstrom": [[5.746, 1.47, 14.75], [1.926, 7.224, 12.057], [4.718, 0.546, 10.188], [1.648, 9.165, 5.691], [3.771, 7.743, 5.313], [7.476, 1.032, 5.954], [9.522, 10.135, 13.551], [8.667, 5.42, 8.367], [6.011, 6.41, 14.69], [0.331, 9.78, 12.645], [0.585, 5.02, 11.856], [5.131, 8.196, 6.1], [9.264, 5.081, 9.846], [7.151, 5.95, 8.247], [3.136, 3.356, 7.256], [1.978, 9.399, 10.607], [9.757, 3.975, 6.345], [6.355, 6.232, 13.116], [4.71, 3.02, 7.228], [10.016, 2.93, 11.134], [1.392, 4.223, 9.5], [0.182, 9.459, 6.307], [2.316, 7.725, 6.009], [6.136, 0.165, 7.976], [9.752, 8.157, 5.97], [8.655, 4.036, 7.533], [6.038, 0.501, 6.417], [2.13, 1.137, 12.037], [9.465, 2.635, 5.54], [1.427, 2.432, 16.491], [4.958, 1.707, 6.29], [1.26, 6.576, 5.59], [10.224, 6.617, 6.155], [2.928, 8.242, 11.277], [2.777, 9.493, 15.697], [0.058, 4.295, 10.475], [5.859, 7.996, 15.166], [5.891, 5.716, 7.258], [1.317, 1.88, 8.558], [0.708, 3.971, 7.062], [5.777, 1.252, 9.244], [3.489, 0.339, 16.352], [0.189, 0.71, 8.717], [9.818, 6.382, 7.726], [2.291, 6.944, 16.377], [0.458, 9.828, 7.883], [9.933, 0.17, 5.591], [7.17, 1.621, 9.976], [9.016, 1.282, 6.308], [0.468, 2.003, 15.318], [6.062, 6.858, 6.084], [10.445, 0.433, 10.323], [9.345, 1.273, 7.928], [4.539, 5.926, 8.15], [3.627, 7.502, 10.015], [2.402, 7.455, 7.62], [0.301, 6.44, 13.989], [9.585, 5.311, 5.417], [1.158, 10.495, 11.451], [2.415, 1.255, 17.036], [4.741, 8.423, 7.671], [3.928, 8.924, 12.335], [9.561, 6.142, 15.018], [5.104, 2.772, 8.773], [0.491, 6.58, 12.364], [5.697, 9.625, 5.594], [1.774, 3.389, 8.127], [6.493, 5.553, 16.053], [5.662, 4.224, 6.659], [0.862, 5.119, 18.176], [3.788, 7.325, 8.426], [9.694, 7.243, 11.699], [4.398, 4.576, 23.247], [7.898, 9.828, 23.265], [6.148, 1.912, 22.15], [7.898, 0.796, 21.873], [2.828, 7.407, 20.01], [0.885, 7.626, 18.348], [6.15, 8.534, 23.634], [4.399, 3.323, 21.662], [7.902, 8.578, 21.68], [4.511, 7.64, 17.855], [9.822, 9.6, 15.062], [6.146, 5.723, 23.68], [6.145, 0.477, 23.686], [4.38, 6.012, 14.925], [2.663, 2.299, 20.001], [3.958, 7.836, 15.921], [4.312, 8.922, 19.557], [6.214, 6.184, 18.328], [8.007, 5.013, 17.996], [4.398, 0.796, 21.865], [9.684, 6.247, 18.472], [0.974, 3.594, 19.594], [4.398, 9.83, 23.262], [0.898, 0.797, 21.866], [0.898, 4.577, 23.252], [4.346, 3.483, 19.504], [4.4, 8.575, 21.679], [6.198, 1.001, 18.078], [7.897, 4.576, 23.251], [5.996, 3.096, 15.082], [2.648, 0.48, 23.683], [6.655, 0.703, 15.846], [9.632, 4.711, 19.898], [9.98, 6.791, 16.437], [2.65, 7.166, 22.159], [9.645, 3.284, 23.626], [6.226, 2.132, 19.922], [9.587, 10.081, 19.9], [2.538, 6.224, 18.376], [9.602, 0.948, 18.344], [9.651, 8.536, 23.636], [7.843, 8.887, 19.573], [9.595, 2.176, 19.992], [8.27, 7.03, 14.638], [7.899, 6.051, 21.867], [9.647, 1.914, 22.154], [7.954, 10.294, 17.947], [9.65, 7.167, 22.16], [2.65, 5.724, 23.68], [6.048, 10.004, 19.562], [0.409, 10.07, 17.748], [9.496, 7.493, 20.048], [2.67, 9.963, 19.591], [2.649, 3.284, 23.618], [0.894, 3.324, 21.668], [9.649, 0.479, 23.687], [2.648, 1.913, 22.149], [7.898, 3.324, 21.665], [0.477, 2.533, 17.871], [9.648, 5.724, 23.68], [0.9, 6.049, 21.866], [2.346, 3.724, 16.146], [0.898, 8.574, 21.678], [7.926, 3.597, 19.59], [0.898, 9.831, 23.261], [6.149, 7.166, 22.159], [6.147, 3.282, 23.619], [0.896, 9.114, 19.638], [6.136, 7.434, 19.981], [6.154, 4.702, 19.705], [4.4, 6.049, 21.862], [2.648, 8.536, 23.632], [5.814, 1.174, 13.171], [8.139, 9.464, 12.995], [7.732, 9.042, 15.918], [0.249, 3.052, 13.466], [4.178, 0.468, 12.116], [7.737, 3.794, 16.164], [8.558, 1.472, 11.309], [0.779, 8.579, 16.286], [4.344, 4.068, 16.068], [4.358, 5.139, 17.923], [7.949, 2.39, 17.795], [7.801, 7.591, 18.001], [4.158, 1.171, 15.119], [4.591, 10.266, 17.413], [9.272, 4.53, 14.995], [7.91, 7.46, 12.618], [4.921, 2.585, 17.72], [9.236, 1.241, 13.232], [2.707, 4.734, 19.776]]}, "structure_after_r2SCAN": {"cell_angstrom": [10.5, 10.5, 29.0], "elements": "Si O O O O O Si Si Si O O Si O O O O Si O Si O O Si Si O O O Si O O Si O O Si Si O Si O Si O O Si Si Si O O O O O Si O O O O O O O O O Si O O O Si O Si O Si O O O Si O Hf Hf Hf O O O O O O O O O O O O Hf Hf Hf O O Hf Hf Hf O Hf Hf O Hf Hf O O O O O Hf O O O Hf Hf O Hf O O O Hf O Hf O O O O O O O O Hf O O O O O O Hf Hf Hf O Hf O O O O O O Ca Ca In In In In In O O O O O O In O O O", "tags": "1110001011101001010110000001010001111000110010010101001010110110100101012222112221122111111211222121212111221111211122122111122222122121222111221111111111111111111", "positions_angstrom": [[5.954, 1.862, 14.268], [2.047, 7.255, 11.864], [4.834, 0.492, 10.217], [1.648, 9.165, 5.691], [3.771, 7.743, 5.313], [7.476, 1.032, 5.954], [9.611, 10.393, 13.297], [8.667, 5.42, 8.367], [6.22, 6.808, 14.121], [0.56, 10.029, 12.653], [0.546, 5.142, 11.742], [5.131, 8.196, 6.1], [9.212, 5.111, 9.851], [7.151, 5.95, 8.247], [3.136, 3.356, 7.256], [2.217, 9.584, 10.63], [9.757, 3.975, 6.345], [6.427, 6.676, 12.494], [4.71, 3.02, 7.228], [9.951, 2.966, 11.105], [1.369, 4.234, 9.486], [0.182, 9.459, 6.307], [2.316, 7.725, 6.009], [6.136, 0.165, 7.976], [9.752, 8.157, 5.97], [8.655, 4.036, 7.533], [6.038, 0.501, 6.417], [2.255, 1.371, 11.923], [9.465, 2.635, 5.54], [1.54, 2.771, 16.019], [4.958, 1.707, 6.29], [1.26, 6.576, 5.59], [10.224, 6.617, 6.155], [3.061, 8.35, 11.269], [2.835, 9.918, 15.253], [0.009, 4.304, 10.427], [5.923, 8.362, 14.646], [5.891, 5.716, 7.258], [1.317, 1.88, 8.558], [0.708, 3.971, 7.062], [5.808, 1.267, 9.221], [3.656, 0.699, 15.844], [0.189, 0.71, 8.717], [9.818, 6.382, 7.726], [2.346, 7.311, 15.713], [0.458, 9.828, 7.883], [9.933, 0.17, 5.591], [7.23, 1.708, 9.822], [9.016, 1.282, 6.308], [0.352, 2.14, 15.184], [6.062, 6.858, 6.084], [10.547, 0.456, 10.31], [9.345, 1.273, 7.928], [4.539, 5.926, 8.15], [3.786, 7.633, 10.013], [2.402, 7.455, 7.62], [0.242, 6.889, 13.615], [9.585, 5.311, 5.417], [1.297, 10.692, 11.369], [2.707, 1.762, 16.497], [4.741, 8.423, 7.671], [3.885, 8.989, 12.557], [9.526, 6.498, 14.6], [5.104, 2.772, 8.773], [0.538, 6.757, 12.028], [5.697, 9.625, 5.594], [1.774, 3.389, 8.127], [6.542, 5.939, 15.538], [5.662, 4.224, 6.659], [0.997, 5.641, 17.621], [3.788, 7.325, 8.426], [9.89, 7.493, 11.188], [4.5, 5.141, 22.688], [8.001, 10.394, 22.706], [6.25, 2.477, 21.591], [8.0, 1.362, 21.314], [2.906, 7.985, 19.423], [1.003, 8.132, 17.761], [6.252, 9.099, 23.075], [4.501, 3.888, 21.103], [8.004, 9.143, 21.12], [4.503, 8.101, 17.12], [9.701, 9.776, 14.778], [6.248, 6.288, 23.12], [6.247, 1.042, 23.127], [4.539, 6.319, 14.235], [2.793, 2.866, 19.447], [3.921, 8.169, 14.955], [4.457, 9.421, 18.911], [6.257, 6.701, 17.734], [8.1, 5.529, 17.477], [4.5, 1.361, 21.306], [9.787, 6.727, 17.966], [1.135, 4.18, 19.076], [4.5, 10.395, 22.703], [1.0, 1.362, 21.306], [1.0, 5.142, 22.693], [4.461, 4.014, 18.933], [4.503, 9.141, 21.119], [6.336, 1.514, 17.605], [7.999, 5.141, 22.691], [6.034, 3.489, 14.499], [2.75, 1.045, 23.124], [6.82, 1.178, 15.422], [9.748, 5.242, 19.376], [9.942, 7.214, 15.966], [2.752, 7.731, 21.6], [9.747, 3.849, 23.066], [6.32, 2.687, 19.382], [9.761, 10.615, 19.342], [2.687, 6.782, 17.781], [9.78, 1.46, 17.764], [9.753, 9.101, 23.076], [7.992, 9.433, 19.037], [9.671, 2.706, 19.423], [8.173, 7.283, 14.126], [8.001, 6.616, 21.308], [9.75, 2.48, 21.595], [8.098, 10.814, 17.454], [9.752, 7.732, 21.601], [2.752, 6.29, 23.121], [6.181, 10.529, 19.065], [0.61, 10.58, 17.22], [9.61, 8.034, 19.487], [2.837, 10.512, 19.032], [2.752, 3.85, 23.058], [0.996, 3.889, 21.109], [9.751, 1.044, 23.128], [2.75, 2.478, 21.589], [8.0, 3.889, 21.106], [0.763, 3.028, 17.45], [9.75, 6.29, 23.121], [1.002, 6.614, 21.307], [2.328, 3.958, 15.217], [1.001, 9.14, 21.119], [8.044, 4.127, 19.051], [1.0, 10.396, 22.702], [6.251, 7.732, 21.599], [6.249, 3.847, 23.06], [1.085, 9.639, 19.076], [6.152, 7.955, 19.387], [6.224, 5.242, 19.116], [4.502, 6.614, 21.302], [2.75, 9.102, 23.073], [6.161, 1.46, 12.715], [8.353, 9.802, 12.39], [7.657, 9.436, 15.58], [0.335, 3.256, 13.307], [4.231, 0.61, 12.116], [7.725, 4.202, 15.689], [8.239, 1.617, 11.459], [0.844, 8.984, 15.797], [4.337, 4.509, 15.458], [4.388, 5.566, 17.298], [8.074, 2.886, 17.283], [7.838, 8.111, 17.477], [4.37, 1.326, 14.469], [4.768, 10.743, 16.932], [9.338, 4.876, 14.598], [8.079, 7.774, 12.037], [5.076, 3.096, 17.125], [9.278, 1.487, 13.196], [2.856, 5.322, 19.228]]}, "run_times": ["melt and quench of 2 cells with the learned potential PET-MAD, 64 runs (163 atoms): 2,152 to 5,158 s each on 4 vCPUs (AMD EPYC, Intel Xeon).", "r²SCAN relaxation, 127 runs (163 atoms): 127 to 1,056 s each on 16 vCPUs (AMD EPYC, Intel Xeon).", "HSE06 single point, 4 runs (163 atoms): 449 to 488 s each on 16 vCPUs (AMD EPYC)."]}